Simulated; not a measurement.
{"formula": "Ta2InC", "space_group": "P6_3/mmc", "property": "relaxed structure and formation energy", "method": {"name": "r²SCAN", "program": "dft", "known_error": "On alloys and other crystals with few anions or none in our tests, it missed measured formation enthalpies by 0.05 eV per atom and volumes by 1.5% on average. Its competing phases and elements may have used any of our builds. Put on one zero, their energies agreed within 0.13 meV per atom in nine of ten, but about one magnetic run in fifty ended in another state."}, "notes": ["A learned potential took the relaxation's first steps, and DFT finished it. No distortion of lower symmetry was looked for, except any that an order of spins or orbitals brings, so the crystal may be unstable against one.", "The values with spin–orbit coupling rest on a further run, with no atom moved. All the others leave it out.", "The hull is built from a list of measured and predicted phases of these elements, in the same method. Most of those were relaxed by a learned potential and then loosely by DFT, which in a few left the potential's cell as it was.", "In our tests the cohesive energies of 22 transition metals missed by 0.4 eV per atom on average, and a compound carries its elements' errors in proportion.", "The states at the Fermi level are averaged over about 0.1 eV.", "Our list of phases has no other structure of this formula, so none was compared.", "The relaxed crystal is itself among the listed phases, one from the Materials Project."], "structure": {"cell": {"a": 3.15, "c": 14.448}, "sites": [["Ta", "4f", "1/3", "2/3", 0.5833], ["In", "2c", "1/3", "2/3", 0.25], ["C", "2a", 0, 0, 0]], "relaxed_in": "r²SCAN", "before_relaxation": {"source": "a calculated one from the Alexandria database", "space_group": "P6_3/mmc", "cell": {"a": 3.172, "c": 14.518}, "sites": [["Ta", "4f", "1/3", "2/3", 0.5828], ["In", "2c", "1/3", "2/3", 0.25], ["C", "2a", 0, 0, 0]]}}, "values": {"formation_energy_eV_per_atom": -0.464, "energy_above_hull_meV_per_atom": 59, "cohesive_energy_eV_per_atom": 6.95, "band_gap_eV": 0.0, "states_at_fermi_level_per_eV_per_atom": 0.4, "unenhanced_sommerfeld_coefficient_mJ_per_K2_per_mol_of_atoms": 0.94, "density_g_per_cm3": 13.07, "volume_Å3_per_atom": 15.52, "magnetic_order": "none", "formation_energy_with_spin_orbit_eV_per_atom": -0.468, "band_gap_with_spin_orbit_eV": 0.0, "states_at_fermi_level_with_spin_orbit_per_eV_per_atom": 0.43, "dimensions_of_bonding": 3, "is_polar": false, "nearest_neighbours_Å": {"Ta–C": 2.18, "Ta–In": 3.02}, "neighbours": {"Ta": "3 C at 2.18 Å, 9 Ta (3 at 3.02 and 6 at 3.15 Å) and 3 In at 3.02 Å", "In": "6 Ta at 3.02 Å and 6 In at 3.15 Å [anticuboctahedron]", "C": "6 Ta at 2.18 Å [CTa₆ octahedron]"}, "lowest_mixture_of_other_formulas": [{"formula": "Ta2C", "space_group": "P-3m1", "share_of_atoms": 0.75, "formation_energy_eV_per_atom": -0.698, "structure_is_from": "the Materials Project"}, {"formula": "In", "share_of_atoms": 0.25}], "energy_above_that_mixture_meV_per_atom": 59}, "notes_on_the_results": {"notes": ["Through its 3 C, Ta shares edges with 3 Ta, and corners with 9 Ta (Ta–C–Ta 92 to 180°). That count leaves out In.", "The formation energy is relative to bcc Ta, tetragonal In and graphite.", "No lower state came from starting with parallel spins."]}, "run_times": {"relaxation_and_ground_state": ["The learned potential PET-MAD, first guess at the structure, which DFT may not use (8 atoms): 12 s on 4 vCPUs (Intel Xeon).", "r²SCAN single point, 5 runs (8 atoms): from 9 s (363 k-points, light settings) to 14 s (363 k-points, spin-polarised, light settings) on 4 vCPUs, summing to 61 s.", "r²SCAN relaxation (8 atoms, 432 k-points, 5 steps): 17 s on 4 vCPUs (Intel Xeon).", "r²SCAN relaxation (8 atoms, 1,024 k-points, 5 steps): 6 s on 16 vCPUs (AMD EPYC).", "r²SCAN single point with band energies (8 atoms, 441 k-points, bands at 164 k-points): 18 s on 4 vCPUs (AMD EPYC).", "r²SCAN single point with density of states (8 atoms, 162 k-points, 1,296-point k-mesh for the density of states): 11 s on 4 vCPUs (AMD EPYC).", "r²SCAN+SOC single point with density of states (8 atoms, 162 k-points, 1,296-point k-mesh for the density of states): 14 s on 16 vCPUs (AMD EPYC).", "Together these used 13 vCPU-minutes."]}}